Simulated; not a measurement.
{"formula": "Zn4Se3S", "space_group": "R3m", "property": "Seebeck coefficient against doping and temperature", "of": {"carriers": "holes"}, "method": {"name": "Boltzmann equation at a constant relaxation time, on HSE06's bands with spin–orbit coupling, as our own script fitted them to its levels and r²SCAN's", "program": "The DFT code and BoltzTraP2 26.3.1", "known_error": "In our only tests with gaps over 1 eV in r²SCAN, on three oxides and TiCoSb, whose gaps reach 2.2 eV, it fell short of all 14 measured coefficients, typically by a third. Our checks add no k-points between the lines that a note describes, so a value can occasionally be off by several times what they show, above all where many bands cross near an edge, as in a supercell."}, "notes": ["Each mass is that of one parabolic band with as many holes and the same conductivity or Seebeck coefficient.", "The values without an axis are for grains of all orientations side by side.", "While one sign of carrier conducts, the coefficient depends on how the relaxation time changes with energy, and not on its length. The second set of values has scattering in proportion to the density of states, which in doped crystals missed measurements by more, nearly always falling short, and sometimes had the wrong sign.", "Doping only moves the Fermi level in the static crystal's bands, which is crude at 10²¹ per cm³. Phonon drag and polarons are left out, and whether the crystal can be so doped or so heated isn't calculated.", "The remaining notes are on the crystal's structure and ground state.", "The gap in r²SCAN is typically 20 to 30% too narrow, by our tests."], "structure": {"cell": {"a": 3.957, "c": 38.791}, "sites": [["Zn", "3a", 0, 0, 0], ["Zn", "3a", 0, 0, 0.2482], ["Zn", "3a", 0, 0, 0.4966], ["Zn", "3a", 0, 0, 0.7448], ["Se", "3a", 0, 0, 0.3114], ["Se", "3a", 0, 0, 0.5598], ["Se", "3a", 0, 0, 0.8081], ["S", "3a", 0, 0, 0.0602]], "relaxed_in": "r²SCAN", "starting_structure": "a calculated one from the Alexandria database"}, "values": {"net_doping_per_cm3": [1e+18, 1e+19, 1e+20, 1e+21], "seebeck_coefficient_microvolt_per_K": {"300 K": [435, 247, 104, 42], "600 K": [556, 360, 185, 81], "900 K": [632, 435, 250, 119]}, "seebeck_coefficient_with_scattering_by_density_of_states_microvolt_per_K": {"300 K": [356, 169, 49, 19], "600 K": [470, 276, 110, 32], "900 K": [540, 344, 162, 52]}, "seebeck_coefficient_by_axis_microvolt_per_K": {"a": {"300 K": [434, 245, 100, 42], "600 K": [552, 356, 181, 79], "900 K": [628, 431, 245, 114]}, "c": {"300 K": [451, 264, 147, 45], "600 K": [599, 404, 224, 98], "900 K": [677, 479, 289, 148]}}, "conductivity_over_relaxation_time_1e18_per_ohm_m_s": {"300 K": [0.048, 0.45, 3.4, 23], "600 K": [0.035, 0.34, 3.1, 23], "900 K": [0.03, 0.29, 2.8, 23]}, "conductivity_over_relaxation_time_by_axis_1e18_per_ohm_m_s": {"a": {"300 K": [0.068, 0.64, 4.8, 31], "600 K": [0.048, 0.48, 4.2, 31], "900 K": [0.04, 0.4, 3.7, 30]}, "c": {"300 K": [0.0086, 0.082, 0.73, 7.9], "600 K": [0.0081, 0.081, 0.82, 8.5], "900 K": [0.0085, 0.085, 0.86, 9.1]}}, "fermi_level_below_the_valence_band_top_eV": {"300 K": [-0.07, 0.0, 0.09, 0.33], "600 K": [-0.2, -0.08, 0.06, 0.32], "900 K": [-0.37, -0.19, 0.01, 0.3]}, "conductivity_mass_in_electron_masses": {"300 K": [0.59, 0.62, 0.82, 1.2], "600 K": [0.8, 0.82, 0.92, 1.2], "900 K": [0.95, 0.96, 1.0, 1.2]}, "seebeck_mass_in_electron_masses": {"300 K": [0.64, 0.66, 0.81, 1.4], "600 K": [0.81, 0.82, 0.9, 1.4], "900 K": [0.98, 0.98, 1.0, 1.5]}, "highest_power_factor_over_relaxation_time_1e10_W_per_m_K2_s": {"300 K": 4.1, "600 K": 15, "900 K": 32}, "doping_at_that_power_factor_per_cm3": {"300 K": 1e+21, "600 K": 1e+21, "900 K": 1e+21}, "seebeck_coefficient_at_that_power_factor_microvolt_per_K": {"300 K": 42, "600 K": 81, "900 K": 119}, "with_a_coefficient_of_at_least_100_microvolt_per_K": {"highest_power_factor_over_relaxation_time_1e10_W_per_m_K2_s": {"300 K": 3.7, "600 K": 13}, "doping_at_that_power_factor_per_cm3": {"300 K": 6e+19, "600 K": 5e+20}, "seebeck_coefficient_at_that_power_factor_microvolt_per_K": {"300 K": 126, "600 K": 100}}, "gap_of_these_bands_eV": 2.35}, "ground_state": {"method": "r²SCAN", "program": "dft", "energy_above_hull_meV_per_atom": 9, "magnetic_order": "none"}, "notes_on_the_results": {"notes": ["The bands are r²SCAN's, corrected by a fit to HSE06's own levels at 37 k-points. Near the edges the fit misses a point that is left out of it by about 4 meV, on average.", "The bands have a gap of 2.35 eV, against a gap of 1.79 eV in r²SCAN with spin–orbit coupling.", "The sums count the calculated bands' states within 1.2 eV of the band edges, with BoltzTraP2's limit on the Fermi function's argument (fd._FD_XMAX) set to 60. For the second set, our script finds the mean squared velocity at each energy in bins of 0.005 meV, on up to eight randomly shifted k-meshes.", "BoltzTraP2 interpolated the bands from 571 k-points that symmetry leaves distinct, and misses further points near the edges by about 1 meV. The crystal's lattice planes lie up to 12.9 Å apart, so each k-point near a band edge was put on a line of 16 across the zone, at right angles to those planes. As a check, the sums were repeated with lines of half as many, and with a Fourier series that is smoother from one line to the next, each time with other random shifts. That changes the given tables of Seebeck coefficients and conductivities by 1% or less, with a coefficient's size taken as at least 86 μV/K and at most 500.", "The highest power factor is sought among the dopings of 10¹⁷ to 10²¹ per cm³ that give the coefficient the carriers' own sign, and leave the Fermi level within 0.5 eV of the gap. At 300, 600 and 900 K it is still rising at one of those limits. At 300 and 600 K its coefficient is under 100 μV/K in size, so the carriers' own conduction of heat would leave a poor thermoelectric."]}, "run_times": {"this_property": ["r²SCAN+SOC single point with band energies, 8 runs (8 atoms, 64 k-points): from 10 s (bands at 18 k-points) to 54 s (bands at 121 k-points) on 16 vCPUs, summing to 4.2 min.", "r²SCAN+SOC single point with band energies (8 atoms, 64 k-points, bands at 5 k-points): 23 s on 4 vCPUs (AMD EPYC).", "Gaussian-process model of a hybrid's correction to the bands, 3 runs: 2 s each on 4 vCPUs (AMD EPYC), summing to 6 s.", "HSE06+SOC single point with band energies, 2 runs (8 atoms, 25 k-points, light settings): 1.8 min (bands at 14 k-points) and 2.7 min (bands at 18 k-points) on 16 vCPUs (AMD EPYC).", "BoltzTraP2, band interpolation and Boltzmann transport, 3 runs (8 atoms, 18 bands): from 48 s to 73 s (both of those: 571 irreducible k-points) on 4 vCPUs (AMD EPYC), summing to 3.0 min.", "Together these used 2.5 vCPU-hours."]}}